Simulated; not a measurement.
{"formula": "TiNbV", "space_group": "P4/nmm", "property": "orbital make-up of the electronic states", "method": {"name": "r²SCAN, with Löwdin's projections of the states", "program": "our DFT code", "known_error": "In our tests on 61 crystals, our DFT code and VASP agreed within 0.05 eV on a centre and 1 point on a share nine times in ten, but another choice of orbitals often changes a share by 10 to 60% of itself, and typically moves a centre by 0.1 eV, or by 0.3 for an early metal's d and 0.7 for a metal's p."}, "notes": ["Our DFT code projects the states on free atoms' orbitals, made orthogonal by Löwdin's method, and our own script averages over energy, so counts and shares are approximate.", "A shell's centre is the mean energy of the middle 80% of its filled states, over all its element's atoms, and its marks are the means around their 10% and 90% points. Its count includes its share of the bonds, so a formally empty shell has one too.", "Energies are from the Fermi level, and states are counted down to −17 eV. A shell may have gaps between its marks, so its centre is a mean and needn't be a level. Weight in a distant band can pull a mark far out, and the centre too.", "Densities of states are of both spins, and are converged to about 5%, except beside narrow peaks and in dips. Those at the Fermi level are averaged over about 0.1 eV, so beside a steep edge they take in its tail.", "The rest of the states lies in shells that aren't named, such as most elements' outer s, or in no orbital, as between the atoms. Most metals' empty p shells aren't projected on, so their neighbours' counts and shares take in part of that weight.", "The remaining notes are on the crystal's structure and ground state.", "r²SCAN can give a metal moments that are too large, or that the real one lacks, and can choose the wrong order.", "r²SCAN's large moments on V made several metals' volumes over 5% too large in our tests."], "structure": {"origin_choice": 2, "cell": {"a": 3.266, "c": 9.347}, "sites": [["Ti", "2c", 0.25, 0.25, 0.2373], ["Nb", "2c", 0.25, 0.25, 0.5826], ["V", "2c", 0.25, 0.25, 0.9327]], "relaxed_in": "r²SCAN", "starting_structure": "a calculated one from the Alexandria database"}, "values": {"filled_shells": {"Ti 3d": {"electrons_per_atom": 2.8, "centre_eV": -1.38, "lower_mark_eV": -2.9, "upper_mark_eV": -0.3}, "Nb 4d": {"electrons_per_atom": 4.4, "centre_eV": -1.66, "lower_mark_eV": -3.2, "upper_mark_eV": -0.4}, "V 3d": {"electrons_per_atom": 3.9, "centre_eV": -1.4, "lower_mark_eV": -2.6, "upper_mark_eV": -0.5}}, "states_at_the_fermi_level_per_eV_per_atom": 1.01, "mean_states_per_eV_per_atom_in_ranges_from_the_fermi_level": {"−1.5 to 0 eV": 1.52, "−0.3 to 0 eV": 0.9, "0 to 0.3 eV": 1.05, "0 to 1.5 eV": 0.91}, "shares_at_the_fermi_level_percent": {"Nb 4d": 34, "Ti 3d": 33, "V 3d": 17, "the rest": 16}, "states_at_the_fermi_level_per_eV_per_atom_of_its_element": {"Ti 3d": 1.01, "Nb 4d": 1.03, "V 3d": 0.51}}, "ground_state": {"method": "r²SCAN", "program": "our DFT code", "energy_above_hull_meV_per_atom": 68, "magnetic_order": "antiferromagnetic"}, "notes_on_the_results": {"notes": ["Within 1.5 eV of the Fermi level the density of states, per eV and atom and averaged over about 0.1 eV, is highest (1.89) at −1.20 eV. It stays above half of that from −1.63 to −0.23 eV, which reaches beyond those 1.5 eV. Within 1.5 eV of the Fermi level it is lowest (0.53) at +1.30 eV."]}, "run_times": {"this_property": ["Our DFT code, r²SCAN single point with density of states (6 atoms, 484 k-points, 2,800-point k-mesh for the density of states, spin-polarised): 29 s on 16 vCPUs (AMD EPYC)."]}}